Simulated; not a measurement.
{"formula": "KVCl4", "space_group": "I4_1/amd", "property": "Bader charges", "method": {"name": "r²SCAN+U+rVV10 (U = 1 eV on V), with Bader's analysis of the density", "program": "our DFT code", "known_error": "In our tests on over 100 crystals, our DFT code's and VASP's mean charges of an element differed by 0.01 e in the median, and by about 0.3 e at most, in perchlorates, where our DFT code's match a calculation with all the electrons."}, "notes": ["A Bader charge is not an oxidation state: in a salt it's usually smaller, and in an alloy it also counts how the atoms share the space.", "Our own script averages the atoms' charges, and gives any maximum of the density on a bond between two like atoms of a non-metal or metalloid to those atoms.", "The remaining notes are on the crystal's structure and ground state.", "In our tests on five chlorides and bromides, the gap in r²SCAN with a U was up to 1.5 eV too narrow.", "r²SCAN+U+rVV10 can choose the wrong magnetic order, or give one to a crystal that really has none."], "caution": "The crystal's structure or ground state is in some doubt; see the notes after the results.", "structure": {"origin_choice": 2, "cell": {"a": 9.652, "c": 8.15}, "sites": [["K", "4a", 0, 0.75, 0.125], ["V", "4b", 0, 0.25, 0.375], ["Cl", "16h", 0, 0.0664, 0.208]], "relaxed_in": "r²SCAN+U+rVV10 (U = 1 eV on V)", "starting_structure": "a calculated one from the Alexandria database"}, "values": {"mean_charges_e": {"K": 0.88, "V": 1.75, "Cl": -0.66}, "mean_basin_volumes_Å3": {"K": 20.5, "V": 11.1, "Cl": 36.7}}, "ground_state": {"method": "r²SCAN+U+rVV10", "program": "our DFT code", "energy_above_hull_meV_per_atom": 95, "magnetic_order": "ferromagnetic", "kind_of_order_is_decided_in_this_method": false}, "notes_on_the_results": {"notes": ["The basins leave out 6% of the cell, where the density is under 0.001 electrons per bohr³.", "The remaining notes are on the crystal's structure and ground state.", "The magnetic order is undecided, since the lowest states are too close to rank with confidence.", "The gap depends on the order: in r²SCAN+U+rVV10 and on the same k-points, another state, with opposed spins and no net moment, has a gap that is 0.23 eV wider."]}, "run_times": {"this_property": ["Our DFT code, r²SCAN+U+rVV10 single point with Bader charges (12 atoms, 5×5×5 k-mesh, spin-polarised): 24 s on 16 vCPUs (Intel Xeon)."]}}